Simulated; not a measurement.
{"formula": "InPSeS3", "space_group": "P1", "property": "band gap under pressure", "method": {"name": "r²SCAN+rVV10, from cells of slightly less and more volume with the shape and atoms relaxed, at 0 K", "program": "dft", "known_error": "In our tests of r²SCAN on nine mostly stiff crystals without moments, the gap's dE/d ln V was on average 1.0 eV from the measured one and its dE/dP 7 meV per GPa, though a soft crystal's error per GPa can be many times that."}, "notes": ["The remaining notes are on the crystal's structure and ground state.", "The gap in r²SCAN+rVV10 is typically 20 to 30% too narrow, by our tests."], "caution": "Some of these results are doubtful; see the notes after them.", "values": {"gap_slope_with_pressure_meV_per_GPa": -74.7, "gap_slope_with_log_volume_eV": 1.86, "least_direct_gap_slope_with_log_volume_eV": -0.01, "hydrostatic_bulk_modulus_GPa": 24.8}, "structure": {"cell": {"a": 5.692, "b": 5.763, "c": 6.046, "alpha": 117.24, "beta": 117.59, "gamma": 90.48}, "sites": [["In", "1a", 0, 0, 0], ["P", "1a", 0.2583, 0.7604, 0.5043], ["Se", "1a", 0.8713, 0.4353, 0.2512], ["S", "1a", 0.1811, 0.1072, 0.7406], ["S", "1a", 0.3733, 0.835, 0.2628], ["S", "1a", 0.5641, 0.6363, 0.7363]], "relaxed_in": "r²SCAN+rVV10", "starting_structure": "a calculated one from the Open Quantum Materials Database"}, "ground_state": {"method": "r²SCAN+rVV10", "program": "dft", "energy_above_hull_meV_per_atom": 26, "band_gap_eV": 2.42, "magnetic_order": "none"}, "notes_on_the_results": {"notes": ["With 2% less and more volume (steps of 0.02 in ln V), and the shape and atoms relaxed, the pressure changes by +0.53 and −0.47 GPa, which is a bulk modulus of 24.8 GPa. Each 1% of volume changes a by 0.42%, b by 0.51% and c by 0.25%, and the angles too.", "The r²SCAN+rVV10 gap changes by −36 meV when squeezed and by +38 meV when stretched, so dE/d ln V is 1.86 eV and dE/dP is −74.7 meV per GPa.", "The least direct gap changes by 0 meV when squeezed and by 0 meV when stretched, so its dE/d ln V is −0.01 eV and its dE/dP is 0.3 meV per GPa.", "A slope of under 1 eV in the volume is within the method's error, so even its sign is unsure."]}, "run_times": {"this_property": ["r²SCAN+rVV10 relaxation in a fixed cell, 11 runs (6 atoms, 294 k-points): from 12 s (1 step) to 45 s (5 steps) on 16 vCPUs (AMD EPYC), summing to 5.5 min.", "r²SCAN+rVV10 single point with band energies, 3 runs (6 atoms, 4×4×4 k-mesh, bands at 120 k-points): 26 to 27 s each on 4 vCPUs (AMD EPYC), summing to 80 s.", "Together these used 94 vCPU-minutes."]}}